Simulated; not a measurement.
{"formula": "C10H22N2O", "space_group": "C2/c", "property": "orbital make-up of the electronic states", "method": {"name": "r²SCAN+rVV10, with Löwdin's projections of the states", "program": "our DFT code", "known_error": "In our tests on 61 crystals, our DFT code and VASP agreed within 0.05 eV on a centre and 1 point on a share nine times in ten, but another choice of orbitals often changes a share by 10 to 60% of itself, and typically moves a centre by 0.1 eV, or by 0.3 for an early metal's d and 0.7 for a metal's p."}, "notes": ["Our DFT code projects the states on free atoms' orbitals, made orthogonal by Löwdin's method, and our own script averages over energy, so counts and shares are approximate.", "A shell's centre is the mean energy of the middle 80% of its filled states, over all its element's atoms, and its marks are the means around their 10% and 90% points. Its count includes its share of the bonds, so a formally empty shell has one too.", "Energies are from the valence-band top, and states are counted down to −12 eV. A shell may have gaps between its marks, so its centre is a mean and needn't be a level. Weight in a distant band can pull a mark far out, and the centre too.", "The shares of the highest filled and the lowest empty state are means over any states that are degenerate with them. Those within 0.3 eV can differ, since a flatter band nearby can outweigh that state.", "The remaining notes are on the crystal's structure and ground state.", "In a crystal of molecules, the gap in r²SCAN+rVV10 was typically 35 to 45% narrower than by G₀W₀ in our tests."], "caution": "Some of these results are doubtful; see the notes after them.", "structure": {"cell": {"a": 15.426, "b": 4.912, "c": 13.588, "beta": 91.56}, "sites": [["C", "8f", 0.0172, 0.3736, 0.0268], ["C", "8f", 0.1129, 0.4076, 0.0532], ["C", "8f", 0.1251, 0.277, 0.4085], ["C", "8f", 0.1638, 0.477, 0.962], ["C", "8f", 0.1721, 0.2138, 0.3147], ["H", "8f", 0.0165, 0.3566, 0.8026], ["H", "8f", 0.0092, 0.2019, 0.9745], ["H", "8f", 0.0081, 0.1729, 0.3449], ["H", "8f", 0.1191, 0.4271, 0.6073], ["H", "8f", 0.1306, 0.1013, 0.4591], ["H", "8f", 0.1382, 0.2231, 0.0892], ["H", "8f", 0.143, 0.0392, 0.2764], ["H", "8f", 0.1633, 0.305, 0.9105], ["H", "8f", 0.1686, 0.3895, 0.2655], ["H", "8f", 0.2403, 0.1693, 0.3311], ["H", "8f", 0.2317, 0.4818, 0.482], ["O", "4e", 0, 0.7733, 0.25], ["N", "8f", 0.0332, 0.3311, 0.3851]], "relaxed_in": "r²SCAN+rVV10", "starting_structure": "a measured one from the Crystallography Open Database"}, "values": {"filled_shells": {"C 2p": {"electrons_per_atom": 3.0, "centre_eV": -4.65, "lower_mark_eV": -8.8, "upper_mark_eV": -2.2}, "H 1s": {"electrons_per_atom": 0.7, "centre_eV": -5.08, "lower_mark_eV": -10.0, "upper_mark_eV": -2.0}, "O 2p": {"electrons_per_atom": 5.1, "centre_eV": -3.24, "lower_mark_eV": -6.6, "upper_mark_eV": -1.0}, "N 2p": {"electrons_per_atom": 3.9, "centre_eV": -4.02, "lower_mark_eV": -8.9, "upper_mark_eV": -0.2}}, "shares_within_0.3_eV_of_the_valence_band_top_percent": {"N 2p": 62, "H 1s": 16, "C 2p": 9, "O 2p": 7, "the rest": 6}, "shares_within_0.3_eV_of_the_conduction_band_bottom_percent": {"H 1s": 46, "C 2p": 9, "N 2p": 2, "the rest": 43}, "shares_of_the_highest_filled_state_percent": {"N 2p": 67, "H 1s": 15, "C 2p": 8, "O 2p": 4, "the rest": 6}, "shares_of_the_lowest_empty_state_percent": {"H 1s": 46, "C 2p": 6, "N 2p": 1, "the rest": 46}}, "ground_state": {"method": "r²SCAN+rVV10", "program": "our DFT code", "energy_above_hull_meV_per_atom": 65, "magnetic_order": "none"}, "notes_on_the_results": {"notes": ["What a shell has below the lowest energy that is counted, as in the 2s bands of N, O and F, is left out, so its count can be short. That limit may run through a band here, so the marks and centres of H 1s may depend on it.", "The rest of the states lies in shells that aren't named, such as most elements' outer s, or in no orbital, as between the atoms. At the conduction-band bottom it is so large that the named shells are a poor description.", "The remaining notes are on the crystal's structure and ground state.", "Its volume ends 7% smaller than in the measured structure from which it began. The calculation leaves out thermal and zero-point expansion."]}, "run_times": {"this_property": ["Our DFT code, r²SCAN+rVV10 single point with density of states (70 atoms, 108 k-points, 576-point k-mesh for the density of states): 86 s on 16 vCPUs (AMD EPYC)."]}}